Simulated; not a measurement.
{"material": "amorphous SiO₂/largely crystalline HfO₂ with an oxide layer of 75% Zr and 25% B", "family": "dipole layers between amorphous silica and largely crystalline hafnia", "design": {"dopant": "B", "codopant": "Zr", "share": 75}, "added_cations_1e14_per_cm2": {"B": 1.81, "Zr": 5.44}, "method": "Learned potentials made this structure. NEP89 quenched the two films, and PET-MAD relaxed them, and then, with every mass set to 25 u, melted the middle of the stack at 5000 K, held it at 3200 K for 4.5 ps, cooled it to 1400 K in 9 ps and then to 100 K, and relaxed it. r²SCAN at 500 eV (PAW, Γ point, dipole correction) then relaxed it for up to 12 steps, towards 0.12 eV/Å. Atoms tagged 0 stayed where the potentials put them, and those tagged 2 moved as one body. The undoped stacks' and crystalline oxides' values were calculated beforehand in the DFT code, with the same PAW files. A threshold shift is the vacuum step of a blank, which is the same stack with a layer of HfO₂, less this stack's.", "check_against_measurements": "This method missed its check: for six elements, differences between mean shifts were 0.32 V off, where 0.25 was allowed and predicting no change gives 0.44. That supports a large change's direction, and not its size. The other quantities are unchecked. No measured shift was compared for B. No measured shift was compared for Zr.", "limits": "There is no silicon channel, gate metal or fixed charge, and the layer was put at the interface by hand. The potentials have no explicit long-range electrostatics. PET-MAD's energies favour large dipoles more than r²SCAN's do, so it probably exaggerates differences between layers. The slab's free faces can set its gap. The melt's height is fixed by an assumed volume for each oxide, which the added thickness mostly repeats.", "note": "This is one small glass. Its step scatters from glass to glass by 0.6 to 1.2 V, depending on the layer, so only the mean of many is a prediction. A state's shares are as the DFT code divides it among the atoms, and another division would give other shares.", "zero_of_the_shifts": "The blank only adds HfO₂ to HfO₂, which should shift nothing, yet its vacuum step lies 0.26 ± 0.05 V from that of the stack with no layer, for an unknown cause. So the zero of these shifts is unsure by about that much, and those from the blank were mostly more negative than the measured ones. This layer's mean shift is negative from the blank and positive from the stack with no layer, so the calculation doesn't show which way it moves a threshold.", "threshold_shift_of_all_cells_V": {"mean": -0.106, "standard_error": 0.074, "cells": 128, "mean_from_the_stack_with_no_layer": 0.158}, "r2SCAN": {"vacuum_step_hafnia_less_silica_eV": -0.538, "slab_gap_eV": 4.326, "highest_filled_state_shares": {"O": 0.95, "Si": 0.0, "Hf": 0.05, "B": 0.0, "Zr": 0.0}, "lowest_empty_state_shares": {"O": 0.33, "Si": 0.0, "Hf": 0.14, "B": 0.0, "Zr": 0.53}, "threshold_shift_V": -0.346, "largest_force_left_eV_per_angstrom": 0.124, "dopants": {"B": {"effective_coordination_number": 2.98, "oxygen_bond_angstrom": 1.363, "share_of_its_oxygens_on_Si": 1.0, "share_of_its_oxygens_on_Hf": 0.0}, "Zr": {"effective_coordination_number": 4.91, "oxygen_bond_angstrom": 2.059, "share_of_its_oxygens_on_Si": 0.35, "share_of_its_oxygens_on_Hf": 0.54}}, "Si_O_Si_bridges": 40, "oxygens_on_one_Si": 16, "O_O_bonds": 0}, "structure_from_the_learned_potentials": {"cell_angstrom": [10.5, 10.5, 29.0], "elements": "O Si O O O O Si O O O Si O O Si O O Si Si Si O O Si O O O Si Si O Si O O O Si O O Si Si O O Si O Si O Si O O O O Si Si O O Si O O Si O O Si O O O O O O O Si O O O Si O O O Hf O O O O O Hf O O Hf O O Hf O O O Hf O O O Hf O O O Hf O Hf O O O O O O O O O O O Hf O O Hf Hf Hf O O Hf O O Hf Hf Hf Hf Hf Hf Hf O O O Hf Hf Hf O O O O O O Hf O B O O Zr O O O B O O O O Zr O O Zr Zr O O Zr O O Zr", "tags": "01001000101100110111010010110011010010011000100000010010000101110110111111221222111211221221211221211122211212222211212222212122211111112111121211111111111111111111111", "positions_angstrom": [[7.891, 5.193, 6.462], [9.215, 2.086, 10.821], [6.822, 0.282, 8.192], [1.609, 0.13, 8.142], [2.418, 0.984, 10.277], [0.536, 1.276, 6.021], [8.693, 3.921, 7.126], [8.406, 7.182, 8.163], [2.882, 9.66, 11.985], [0.491, 7.145, 8.056], [9.662, 4.572, 10.045], [7.898, 1.682, 9.966], [2.058, 3.404, 5.512], [9.74, 7.282, 9.102], [9.69, 6.155, 10.248], [7.072, 9.011, 10.082], [4.563, 2.6, 8.4], [1.94, 9.822, 13.352], [1.773, 4.786, 11.146], [8.934, 3.66, 11.138], [5.439, 8.671, 7.895], [8.409, 8.917, 10.982], [3.94, 5.146, 5.373], [1.858, 6.798, 5.782], [4.697, 6.807, 10.319], [4.308, 0.776, 6.072], [5.297, 3.324, 16.086], [8.792, 10.306, 11.704], [6.03, 9.64, 9.046], [7.02, 7.79, 5.989], [6.164, 9.412, 13.134], [4.398, 1.56, 12.365], [7.302, 1.797, 8.458], [9.664, 8.637, 9.969], [4.41, 7.724, 5.627], [0.564, 7.515, 6.459], [6.822, 7.944, 13.127], [9.622, 7.086, 5.831], [4.414, 2.258, 5.323], [3.484, 2.168, 11.247], [9.979, 1.643, 12.198], [1.221, 1.483, 8.944], [6.127, 2.892, 8.498], [3.434, 6.524, 6.109], [2.601, 3.447, 11.747], [3.928, 3.719, 7.446], [5.436, 10.142, 5.714], [4.317, 1.161, 7.664], [8.194, 6.815, 6.583], [3.628, 3.622, 5.857], [8.135, 2.38, 7.174], [1.995, 8.401, 14.074], [0.884, 2.815, 6.441], [3.536, 6.479, 7.719], [10.319, 1.594, 9.66], [1.424, 10.497, 6.52], [8.848, 4.271, 8.687], [2.868, 0.084, 5.784], [5.616, 8.594, 6.278], [0.697, 4.072, 10.131], [0.703, 9.109, 6.202], [5.801, 6.888, 12.455], [2.347, 5.871, 10.073], [4.754, 10.155, 9.972], [10.112, 3.799, 6.353], [4.072, 2.781, 9.887], [3.366, 6.895, 9.347], [1.507, 2.741, 7.957], [4.929, 3.508, 17.714], [8.162, 7.86, 12.162], [3.231, 9.81, 10.422], [2.822, 8.472, 9.571], [2.684, 8.72, 16.904], [8.172, 1.127, 17.746], [10.082, 0.552, 22.147], [8.335, 9.936, 21.86], [10.063, 1.158, 19.785], [6.583, 9.614, 23.672], [8.333, 7.212, 21.668], [8.33, 1.962, 21.661], [10.049, 5.051, 18.082], [6.089, 10.086, 15.878], [4.712, 5.902, 17.999], [4.832, 8.466, 23.25], [10.237, 6.07, 19.917], [10.22, 1.291, 16.0], [1.331, 8.468, 23.253], [1.331, 4.689, 21.863], [1.622, 0.795, 17.801], [4.831, 9.937, 21.858], [8.331, 3.213, 23.247], [6.447, 3.314, 19.726], [8.332, 4.687, 21.861], [1.106, 5.287, 12.532], [6.523, 10.202, 17.739], [3.083, 1.921, 23.617], [3.086, 7.172, 23.625], [8.211, 9.03, 17.615], [6.582, 5.801, 22.152], [3.097, 0.75, 20.031], [1.658, 1.853, 15.75], [4.797, 1.981, 15.381], [4.829, 4.689, 21.862], [6.578, 7.173, 23.62], [6.581, 1.921, 23.615], [2.993, 5.974, 19.977], [1.392, 6.235, 17.771], [4.828, 7.213, 21.665], [7.483, 1.481, 14.372], [4.829, 1.962, 21.661], [10.078, 1.92, 23.62], [1.331, 9.938, 21.86], [3.081, 0.552, 22.146], [1.328, 7.215, 21.671], [2.533, 3.289, 16.811], [8.17, 2.086, 19.568], [8.333, 8.465, 23.251], [2.984, 4.638, 18.174], [3.08, 9.614, 23.673], [1.328, 1.965, 21.663], [4.83, 3.213, 23.247], [10.083, 9.612, 23.676], [10.079, 7.17, 23.629], [1.272, 7.362, 19.572], [10.081, 5.803, 22.155], [1.463, 2.014, 19.524], [1.33, 3.216, 23.249], [6.583, 0.55, 22.145], [3.08, 5.804, 22.154], [8.614, 2.618, 15.574], [0.405, 9.01, 18.908], [10.134, 4.001, 16.316], [3.038, 8.486, 19.745], [6.645, 4.851, 18.364], [4.711, 7.185, 19.551], [4.84, 2.105, 19.515], [6.581, 4.362, 23.675], [6.926, 3.563, 16.351], [2.142, 5.808, 15.049], [0.894, 3.765, 18.856], [6.598, 0.741, 19.915], [10.081, 4.361, 23.677], [3.274, 9.888, 18.35], [3.08, 4.362, 23.677], [9.928, 0.282, 12.314], [9.027, 3.745, 14.032], [10.107, 6.538, 15.327], [5.781, 0.613, 14.167], [2.347, 0.49, 14.402], [4.718, 4.524, 15.156], [3.849, 5.655, 12.29], [4.77, 6.455, 11.685], [8.185, 6.08, 17.445], [3.204, 3.268, 19.65], [0.395, 10.014, 12.826], [1.604, 3.289, 14.325], [8.561, 7.593, 16.142], [4.727, 0.808, 17.986], [5.254, 8.825, 18.516], [1.48, 7.621, 15.797], [0.108, 4.802, 14.363], [8.567, 3.861, 18.727], [7.335, 7.527, 14.617], [9.988, 10.258, 17.638], [6.427, 6.058, 19.95], [10.306, 8.884, 16.179], [3.184, 4.634, 13.911]]}, "structure_after_r2SCAN": {"cell_angstrom": [10.5, 10.5, 29.0], "elements": "O Si O O O O Si O O O Si O O Si O O Si Si Si O O Si O O O Si Si O Si O O O Si O O Si Si O O Si O Si O Si O O O O Si Si O O Si O O Si O O Si O O O O O O O Si O O O Si O O O Hf O O O O O Hf O O Hf O O Hf O O O Hf O O O Hf O O O Hf O Hf O O O O O O O O O O O Hf O O Hf Hf Hf O O Hf O O Hf Hf Hf Hf Hf Hf Hf O O O Hf Hf Hf O O O O O O Hf O B O O Zr O O O B O O O O Zr O O Zr Zr O O Zr O O Zr", "tags": "01001000101100110111010010110011010010011000100000010010000101110110111111221222111211221221211221211122211212222211212222212122211111112111121211111111111111111111111", "positions_angstrom": [[7.891, 5.193, 6.462], [9.214, 2.074, 10.788], [6.822, 0.282, 8.192], [1.609, 0.13, 8.142], [2.41, 0.971, 10.21], [0.536, 1.276, 6.021], [8.693, 3.921, 7.126], [8.406, 7.182, 8.163], [2.819, 9.545, 11.837], [0.491, 7.145, 8.056], [9.808, 4.55, 9.977], [7.882, 1.683, 9.972], [2.058, 3.404, 5.512], [9.74, 7.282, 9.102], [9.733, 6.124, 10.207], [7.008, 8.907, 10.026], [4.563, 2.6, 8.4], [1.776, 9.603, 13.115], [1.876, 4.872, 11.116], [9.112, 3.647, 11.112], [5.439, 8.671, 7.895], [8.249, 8.695, 11.012], [3.94, 5.146, 5.373], [1.858, 6.798, 5.782], [4.536, 6.729, 10.276], [4.308, 0.776, 6.072], [5.058, 3.115, 15.69], [8.504, 9.992, 11.918], [6.03, 9.64, 9.046], [7.02, 7.79, 5.989], [5.815, 9.083, 12.781], [4.315, 1.382, 12.197], [7.302, 1.797, 8.458], [9.572, 8.583, 10.04], [4.41, 7.724, 5.627], [0.564, 7.515, 6.459], [6.461, 7.622, 12.913], [9.622, 7.086, 5.831], [4.414, 2.258, 5.323], [3.398, 2.113, 11.168], [9.729, 1.416, 12.153], [1.221, 1.483, 8.944], [6.127, 2.892, 8.498], [3.434, 6.524, 6.109], [2.459, 3.289, 11.732], [3.928, 3.719, 7.446], [5.436, 10.142, 5.714], [4.317, 1.161, 7.664], [8.194, 6.815, 6.583], [3.628, 3.622, 5.857], [8.135, 2.38, 7.174], [1.774, 8.15, 13.756], [0.884, 2.815, 6.441], [3.536, 6.479, 7.719], [10.316, 1.559, 9.652], [1.424, 10.497, 6.52], [8.848, 4.271, 8.687], [2.868, 0.084, 5.784], [5.616, 8.594, 6.278], [0.843, 4.072, 10.011], [0.703, 9.109, 6.202], [5.415, 6.465, 12.472], [2.119, 6.058, 9.975], [4.753, 10.188, 9.933], [10.112, 3.799, 6.353], [4.033, 2.818, 9.872], [3.252, 6.941, 9.275], [1.507, 2.741, 7.957], [4.634, 3.291, 17.301], [7.824, 7.478, 11.973], [3.227, 9.811, 10.317], [2.829, 8.544, 9.385], [2.364, 8.521, 16.497], [7.833, 0.961, 17.254], [9.748, 0.318, 21.667], [8.001, 9.702, 21.38], [9.741, 0.925, 19.278], [6.249, 9.38, 23.192], [8.0, 6.978, 21.188], [7.996, 1.729, 21.181], [9.753, 4.851, 17.573], [5.797, 9.813, 15.494], [4.401, 5.698, 17.525], [4.498, 8.232, 22.769], [9.94, 5.819, 19.424], [9.882, 0.963, 15.569], [0.997, 8.234, 22.773], [0.997, 4.456, 21.383], [1.338, 0.664, 17.348], [4.498, 9.703, 21.378], [7.997, 2.98, 22.767], [6.155, 3.088, 19.293], [7.998, 4.453, 21.381], [0.897, 5.178, 12.385], [6.199, 9.998, 17.346], [2.749, 1.687, 23.136], [2.752, 6.938, 23.145], [7.914, 8.846, 17.306], [6.248, 5.567, 21.672], [2.765, 0.544, 19.565], [1.282, 1.643, 15.394], [4.612, 1.769, 14.98], [4.496, 4.455, 21.382], [6.245, 6.939, 23.14], [6.247, 1.688, 23.135], [2.679, 5.74, 19.498], [1.114, 6.036, 17.343], [4.494, 6.98, 21.185], [7.266, 1.172, 13.985], [4.496, 1.729, 21.181], [9.744, 1.686, 23.14], [0.997, 9.704, 21.38], [2.747, 0.318, 21.666], [0.994, 6.982, 21.19], [2.373, 3.209, 16.094], [7.859, 1.876, 19.1], [7.999, 8.232, 22.771], [2.689, 4.441, 17.672], [2.746, 9.38, 23.193], [0.994, 1.731, 21.183], [4.496, 2.98, 22.767], [9.75, 9.378, 23.196], [9.745, 6.936, 23.149], [0.971, 7.141, 19.124], [9.747, 5.57, 21.675], [1.144, 1.823, 19.079], [0.996, 2.982, 22.769], [6.25, 0.316, 21.665], [2.746, 5.57, 21.674], [8.284, 2.333, 15.222], [0.145, 8.799, 18.431], [9.883, 3.61, 15.919], [2.728, 8.264, 19.313], [6.359, 4.625, 17.948], [4.386, 6.958, 19.085], [4.53, 1.9, 19.052], [6.247, 4.128, 23.194], [6.668, 3.338, 16.01], [1.838, 5.579, 14.818], [0.652, 3.539, 18.267], [6.278, 0.52, 19.434], [9.747, 4.127, 23.197], [2.973, 9.673, 17.93], [2.746, 4.128, 23.196], [9.696, 0.053, 12.251], [8.556, 3.607, 13.745], [9.778, 6.196, 15.218], [5.541, 0.356, 13.794], [2.116, 0.281, 14.177], [4.538, 4.344, 14.779], [3.398, 5.416, 11.983], [4.448, 6.219, 11.567], [7.859, 5.858, 17.109], [2.882, 3.044, 19.128], [0.279, 9.82, 12.524], [1.09, 3.003, 13.922], [8.236, 7.397, 15.858], [4.407, 0.602, 17.531], [4.924, 8.616, 18.084], [1.146, 7.393, 15.465], [-0.303, 4.559, 14.002], [8.312, 3.643, 18.306], [6.97, 7.283, 14.408], [9.655, 10.061, 17.213], [6.092, 5.842, 19.5], [9.953, 8.659, 15.752], [2.794, 4.249, 13.858]]}, "run_times": ["melt and quench of 2 cells with the learned potential PET-MAD, 64 runs (167 atoms): 2,121 to 6,222 s each on 4 vCPUs (AMD EPYC, Intel Xeon).", "r²SCAN relaxation, 128 runs (167 atoms): 126 to 1,137 s each on 16 vCPUs (AMD EPYC, Intel Xeon).", "HSE06 single point, 4 runs (167 atoms): 639 to 1,405 s each on 16 vCPUs (AMD EPYC, Intel Xeon)."]}